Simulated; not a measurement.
{"formula": "In2CrS4", "space_group": "Imma", "property": "altermagnetism and spin splitting", "method": {"name": "r²SCAN", "program": "The DFT code and BoltzTraP2 26.3.1", "known_error": "Its classing of a given order agreed with a second analysis for all 137 antiferromagnets in our tests, and r²SCAN overstated the largest splitting by 40% in the one metal that we set against photoemission (Yang et al., arXiv:2405.12575)."}, "notes": ["These values belong to the calculated collinear order, which may well not be the real one, and another order would have others.", "The remaining notes are on the crystal's structure and ground state.", "r²SCAN can give a metal moments that are too large, or that the real one lacks, and can choose the wrong order."], "caution": "The crystal's structure or ground state is in some doubt; see the notes after the results.", "structure": {"cell": {"a": 7.289, "b": 7.524, "c": 11.145}, "sites": [["In", "4a", 0, 0, 0], ["In", "4e", 0, 0.25, 0.6387], ["Cr", "4c", 0.25, 0.25, 0.25], ["S", "8h", 0, 0.0293, 0.2369], ["S", "8i", 0.2463, 0.25, 0.0127]], "relaxed_in": "r²SCAN", "starting_structure": "a calculated one from the Materials Project"}, "values": {"is_altermagnet": true, "largest_spin_moment_within_a_sphere_μB": 3.32, "wave_type": "d", "mean_splitting_in_the_top_1_eV_of_filled_states_eV": 0.033, "mean_splitting_in_the_bottom_1_eV_of_empty_states_eV": 0.053, "largest_splitting_in_those_filled_states_eV": 0.182, "largest_spin_polarisation_of_a_current_percent": 23, "is_clearly_below_other_sorts_of_order": false, "best_other_order_less_best_altermagnet_meV_per_magnetic_atom": 3.4}, "ground_state": {"method": "r²SCAN", "program": "dft", "energy_above_hull_meV_per_atom": 45, "magnetic_order": "antiferromagnetic", "kind_of_order_is_decided_in_this_method": false}, "notes_on_the_results": {"notes": ["In the calculated order, spins are opposed in all of the Cr–Cr pairs at 3.64 Å. The real crystal's pattern can be another.", "It is an altermagnet, of d-wave type. No translation or inversion takes one spin's atoms to the other's, but a twofold rotation does. So the two spins' bands are split, with a sign that changes across two surfaces through Γ. Of the orders that were searched, the best that isn't an altermagnet lies within 4 meV per Cr of it, which is too close to rank. An order that alternates from cell to cell is no altermagnet. For each of the 4 distinct ways to double the cell, the one that is most like this order was also run, with no atom moved from this order's own relaxed structure. The lowest of those, which alternates across the (101) planes, lies 21 meV per Cr higher. The energy that is given for the best other order counts the lowest of the doubled cells too.", "The splittings leave out spin–orbit coupling, and are between each band and the same band of the other spin at its k-point. A mean splitting is over a mesh of 251 k-points that is skewed to keep off the planes where symmetry allows no splitting. The largest splitting found in the top 1 eV of the filled states is 0.18 eV, between −0.22 and −0.04 eV from the Fermi level, at a point near k = (0.21, 0.01, 0.23). Bands are paired in order of energy, which understates a splitting where they cross. By BoltzTraP2, at 300 K and with one relaxation time for both spins, a current is polarised by up to 23%, one way roughly along [3 0 2] and the other way roughly along [3 0 −2]. Here k is in the reciprocal axes of the conventional cell.", "The remaining notes are on the crystal's structure and ground state.", "Learned potentials relaxed some other structures of this formula and put them higher, and DFT didn't calculate them, so one may still be lower.", "The magnetic order is undecided, since the lowest states are too close to rank with confidence.", "The ground state's bands, in r²SCAN, touch or overlap only slightly, and that functional can close a real gap."]}, "run_times": {"this_property": ["r²SCAN single point with band energies (14 atoms, 300 k-points, bands at 125 k-points, spin-polarised): 33 s on 16 vCPUs (AMD EPYC).", "BoltzTraP2, band interpolation and Boltzmann transport for one spin (14 atoms, 5 bands, 205 irreducible k-points): 2 s on 16 vCPUs (Intel Xeon).", "r²SCAN single point, 5 runs (spin-polarised): from 13 s (14 atoms, 128 k-points) to 34 s (28 atoms, 64 k-points) on 16 vCPUs (AMD EPYC), summing to 1.9 min.", "Together these used 39 vCPU-minutes."]}}